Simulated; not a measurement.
{"formula": "C16H24O6", "space_group": "P-1", "property": "spin–orbit splittings at the band edges", "method": {"name": "r²SCAN with spin–orbit coupling", "program": "dft", "known_error": "In our tests on 11 semiconductors with no atom heavier than tellurium, r²SCAN's split-off energies were typically 5% under the measured ones (in Carrier and Wei, arXiv:cond-mat/0403409), while its gaps are usually too narrow, and its spin splittings have had only one test against measurement (Sakano et al., arXiv:1205.3005)."}, "notes": ["The bands, and so the gap, were made self-consistent with spin–orbit coupling, with no atom moved.", "The crystal has an inversion, which with time reversal keeps every level twofold, so no band's spins are split.", "Coordinates of k are in the reciprocal axes of the conventional cell.", "The remaining notes are on the crystal's structure and ground state.", "In a crystal of molecules, the gap in r²SCAN+rVV10 was typically 35 to 45% narrower than by G₀W₀ in our tests."], "values": {"r²SCAN_gap_without_the_coupling_eV": 3.45, "r²SCAN_gap_with_the_coupling_eV": 3.45, "valence_top_at": "zone-boundary point k = (0, 0.5, 0)", "conduction_bottom_at": "zone-boundary point k = (0.5, 0, −0.5)", "valence_spin_splitting_meV": 0, "valence_spin_splitting_coefficient_α_eV_Å": 0, "conduction_spin_splitting_meV": 0, "conduction_spin_splitting_coefficient_α_eV_Å": 0}, "structure": {"cell": {"a": 6.064, "b": 7.204, "c": 9.967, "alpha": 95.27, "beta": 102.37, "gamma": 116.08}, "sites": [["C", "2i", 0.0133, 0.1468, 0.1103], ["C", "2i", 0.1131, 0.3456, 0.6224], ["C", "2i", 0.15, 0.8919, 0.0188], ["C", "2i", 0.1828, 0.048, 0.1414], ["C", "2i", 0.2607, 0.2216, 0.6536], ["C", "2i", 0.2928, 0.7754, 0.0367], ["C", "2i", 0.416, 0.2963, 0.8067], ["C", "2i", 0.432, 0.2459, 0.5574], ["H", "2i", -0.0109, 0.329, 0.6904], ["H", "2i", -0.0059, 0.2915, 0.5133], ["H", "2i", 0.0787, 0.6593, 0.8149], ["H", "2i", 0.1234, 0.0534, 0.6366], ["H", "2i", 0.1505, 0.975, 0.2319], ["H", "2i", 0.2456, 0.5142, 0.6378], ["H", "2i", 0.2976, 0.2726, 0.8786], ["H", "2i", 0.3219, 0.2088, 0.4476], ["H", "2i", 0.3814, 0.176, 0.1783], ["H", "2i", 0.4138, 0.5915, 0.4188], ["H", "2i", 0.4465, 0.5357, 0.1696], ["H", "2i", 0.4814, 0.858, 0.4297], ["O", "2i", 0.0391, 0.281, 0.2207], ["O", "2i", 0.2782, 0.6429, 0.9416], ["O", "2i", 0.4431, 0.8214, 0.167]], "relaxed_in": "r²SCAN+rVV10", "starting_structure": "a measured one from the Crystallography Open Database"}, "ground_state": {"method": "r²SCAN+rVV10", "program": "dft", "energy_above_hull_meV_per_atom": 135, "magnetic_order": "none"}, "notes_on_the_results": {"notes": ["Without the coupling, neither edge is a threefold level that lies clear of the other bands, so no split-off energy is given.", "The remaining notes are on the crystal's structure and ground state.", "Its volume ends 11% smaller than in the measured structure from which it began. The calculation leaves out thermal and zero-point expansion."]}, "run_times": {"this_property": ["r²SCAN single point, 2 runs (46 atoms): 5 s (30 k-points) and 13 s (120 k-points) on 16 vCPUs (AMD EPYC).", "r²SCAN single point with band energies, 2 runs (46 atoms, 30 k-points): 9 s (bands at 45 k-points) and 10 s (bands at 77 k-points) on 16 vCPUs (AMD EPYC).", "r²SCAN+SOC single point with band energies (46 atoms, 30 k-points, with a search for the band edges over many further k-points): 17 s on 16 vCPUs (AMD EPYC).", "Together these used 14 vCPU-minutes."]}}